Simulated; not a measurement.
{"formula": "Mn6AlGe", "space_group": "P4/mmm", "property": "optical response and colour of a metal", "method": {"name": "r²SCAN", "program": "dft", "known_error": "In our tests on 21 metals, its reflectance near 633 nm missed the measured one by 4 percentage points in the median, but by 19 to 28 in copper, TiN and AuAl₂, and in an earlier test by 38 in VN."}, "notes": ["The spectrum is that of independent particles, without local fields or spin–orbit coupling. The free electrons' damping isn't calculated, but taken as 0.1 eV. The transitions between bands are smeared by 0.1 eV, and their lifetimes, which would smooth peaks and dips, are left out.", "A reflectance is a flat surface's at normal incidence, and the colour is that of its mirror reflection in daylight. They and ε are means over polarisations. The film is free-standing and has that mean ε, and the sunlight is AM1.5G. The sphere is far smaller than the wavelength, and a value for a range is a mean over photon energy.", "These are the figures of the magnetic order that is given, and can change much with that order. The plasma energy and colour can be far off if the moments are false.", "The lowest plasmon is taken as the first energy at which ε₁ rises through zero with an ε₂ under 2, or under 5 if that zero is sharp. The strongest peak of energy loss can lie far higher. Over 8 eV ε₁ often grazes zero, so the plasmon can be many eV wide, and another zero could have counted. Its energy hasn't been tested against measurement.", "The remaining notes are on the crystal's structure and ground state.", "r²SCAN can give a metal moments that are too large, or that the real one lacks, and can choose the wrong order.", "r²SCAN's large moments on Mn made several metals' volumes over 5% too large in our tests."], "caution": "The crystal's structure or ground state is in some doubt; see the notes after the results.", "structure": {"cell": {"a": 3.898, "c": 7.336}, "sites": [["Mn", "1a", 0, 0, 0], ["Mn", "1d", 0.5, 0.5, 0.5], ["Mn", "4i", 0, 0.5, 0.2516], ["Al", "1b", 0, 0, 0.5], ["Ge", "1c", 0.5, 0.5, 0]], "relaxed_in": "r²SCAN", "starting_structure": "a calculated one from the Open Quantum Materials Database"}, "values": {"polarisation_of_plasmon_and_onset": "none, as they are those of the mean ε", "lowest_plasmon_eV": 16.89, "interband_onset_eV": null, "reflectance_percent": {"450 nm": 47, "550 nm": 50, "633 nm": 53, "650 nm": 53}, "permittivity_at_633_nm": {"ε1": 0.88, "ε2": 19}, "interband_ε2": {"0.5 eV": 51, "0.75 eV": 44, "1 eV": 31, "1.25 eV": 31, "1.5 eV": 27, "2 eV": 19, "3 eV": 14, "5 eV": 9.2}, "colour_CIELAB": {"L*": 76, "a*": 2, "b*": 3, "C*": 4}, "sunlight_absorbed_by_an_opaque_piece_percent": 45, "daylight_through_a_10_nm_film_percent": 26, "width_of_hyperbolic_range_eV": 0.0, "absorption_of_a_small_sphere_in_water_um2_per_um3": {"400 to 700 nm": 15, "700 to 1350 nm": 4.8}, "mean_interband_ε2_from_800_to_2500_nm": 36}, "ground_state": {"method": "r²SCAN", "program": "dft", "energy_above_hull_meV_per_atom": 4, "magnetic_order": "ferrimagnetic"}, "notes_on_the_results": {"notes": ["The free electrons' plasma energy is 2.84 eV (2.8 across c and 2.9 along c). The mean ε₁ first rises through zero at 0.40 eV, but with an ε₂ of 62 that is too damped to count as a plasmon. The lowest zero that is sharp, or has little loss, is the plasmon at 16.89 eV.", "The mean ε₂ of the transitions between bands is already over 1 at 0.3 eV, the lowest energy that is looked at, so no onset is given. A clear window, in which it stays under 1 just above the plasmon, is looked for only where the plasmon lies under 5 eV.", "At 633 nm, by axis, ε is 3.2 + 20i across c and −3.7 + 19i along c. Depending on the polarisation, it reflects 51% across c and 57% along c, a contrast of 6 points.", "The absorption of a small sphere of it in water has no strong, clear peak between 0.5 and 5 eV, but rises to 51 μm² per μm³ by 5 eV. The sphere's plasmon needs ε₁ near −3.5 and a small ε₂.", "From 1.39 eV to 2.47 eV, ε₁ is negative for one polarisation and positive for another, and that is the widest of several such stretches. But to count as hyperbolic it has to be larger in size than ε₂ in both, and no such range is 0.05 eV wide. Within that stretch it comes nearest at 1.57 eV, where ε is 6.8 + 23i across c and −9.5 + 32i along c.", "The remaining notes are on the crystal's structure and ground state.", "The crystal's relaxation moved far from the starting structure."]}, "run_times": {"this_property": ["r²SCAN single point with independent-particle optics (8 atoms, 810 k-points, 405-point k-mesh for the optics, 123 bands, k·p interpolation between the k-points, spin-polarised): 2.3 min on 4 vCPUs (AMD EPYC)."]}}